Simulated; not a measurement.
{"material": "amorphous SiO₂/largely crystalline HfO₂ with an oxide layer of 75% Ti and 25% Y", "family": "dipole layers between amorphous silica and largely crystalline hafnia", "design": {"dopant": "Ti", "codopant": "Y", "share": 25}, "added_cations_1e14_per_cm2": {"Ti": 5.44, "Y": 1.81}, "method": "Learned potentials made this structure. NEP89 quenched the two films, and PET-MAD relaxed them, and then, with every mass set to 25 u, melted the middle of the stack at 5000 K, held it at 3200 K for 4.5 ps, cooled it to 1400 K in 9 ps and then to 100 K, and relaxed it. r²SCAN at 500 eV (PAW, Γ point, dipole correction) then relaxed it for up to 12 steps, towards 0.12 eV/Å. Atoms tagged 0 stayed where the potentials put them, and those tagged 2 moved as one body. The undoped stacks' and crystalline oxides' values were calculated beforehand in the DFT code, with the same PAW files. A threshold shift is the vacuum step of a blank, which is the same stack with a layer of HfO₂, less this stack's.", "check_against_measurements": "This method missed its check: for six elements, differences between mean shifts were 0.32 V off, where 0.25 was allowed and predicting no change gives 0.44. That supports a large change's direction, and not its size. The other quantities are unchecked. Measured with Ti alone, in other stacks: about +0.25 V for 1 nm of its oxide (Maeng et al., Applied Physics Letters 96, 082905, 2010). Measured with Y alone, in other stacks: −0.14 V for 0.1 nm of its oxide, and −0.22 V for 0.7 nm (Zheng et al., IEEE Transactions on Electron Devices, 2022).", "limits": "There is no silicon channel, gate metal or fixed charge, and the layer was put at the interface by hand. The potentials have no explicit long-range electrostatics. PET-MAD's energies favour large dipoles more than r²SCAN's do, so it probably exaggerates differences between layers. The slab's free faces can set its gap. The melt's height is fixed by an assumed volume for each oxide, which the added thickness mostly repeats.", "note": "This is one small glass. Its step scatters from glass to glass by 0.6 to 1.2 V, depending on the layer, so only the mean of many is a prediction. A state's shares are as the DFT code divides it among the atoms, and another division would give other shares.", "zero_of_the_shifts": "The blank only adds HfO₂ to HfO₂, which should shift nothing, yet its vacuum step lies 0.26 ± 0.05 V from that of the stack with no layer, for an unknown cause. So the zero of these shifts is unsure by about that much, and those from the blank were mostly more negative than the measured ones. This layer's mean shift is negative from the blank and positive from the stack with no layer, so the calculation doesn't show which way it moves a threshold.", "threshold_shift_of_all_cells_V": {"mean": -0.105, "standard_error": 0.063, "cells": 127, "mean_from_the_stack_with_no_layer": 0.158}, "r2SCAN": {"vacuum_step_hafnia_less_silica_eV": -1.901, "slab_gap_eV": 3.497, "highest_filled_state_shares": {"O": 0.95, "Si": 0.02, "Hf": 0.01, "Ti": 0.01, "Y": 0.01}, "lowest_empty_state_shares": {"O": 0.21, "Si": 0.0, "Hf": 0.04, "Ti": 0.74, "Y": 0.0}, "threshold_shift_V": 0.257, "largest_force_left_eV_per_angstrom": 0.064, "dopants": {"Ti": {"effective_coordination_number": 4.32, "oxygen_bond_angstrom": 1.859, "share_of_its_oxygens_on_Si": 0.33, "share_of_its_oxygens_on_Hf": 0.5}, "Y": {"effective_coordination_number": 6.02, "oxygen_bond_angstrom": 2.304, "share_of_its_oxygens_on_Si": 0.23, "share_of_its_oxygens_on_Hf": 0.62}}, "Si_O_Si_bridges": 42, "oxygens_on_one_Si": 12, "O_O_bonds": 0}, "structure_from_the_learned_potentials": {"cell_angstrom": [10.5, 10.5, 29.0], "elements": "O O O O O O Si Si Si O O O Si O Si Si Si Si O O O O O Si O O O Si O O Si O O O Si O O O Si O O Si O O O O O Si Si O Si O O O O O Si O O Si O Si O Si Si Si O O Si O O O O Hf Hf O Hf Hf O O Hf O O O Hf O O O O O O O Hf O Hf O O O O O Hf Hf O O O Hf Hf Hf O Hf O Hf O O O Hf O Hf O O O O O Hf O O O O O Hf O O Hf O Hf O O O Hf O O Hf Hf O O Ti O O O O O O Ti O Ti Ti Y Ti O O O O O Y O O Ti", "tags": "11001100000011010001100001110101101101101100000100001011100001010101011112222112122221212122212121222122211211112112121221211112221211111111221211111111111111111111111", "positions_angstrom": [[9.308, 5.124, 12.527], [3.43, 5.626, 10.876], [2.245, 6.961, 6.058], [9.739, 0.756, 5.271], [0.47, 1.177, 11.004], [6.712, 10.068, 10.521], [4.377, 3.445, 6.839], [8.325, 4.834, 6.619], [2.793, 5.748, 6.986], [3.972, 4.904, 6.207], [1.731, 2.239, 8.909], [9.006, 8.667, 5.599], [3.551, 8.743, 11.739], [7.409, 4.245, 18.087], [6.05, 4.673, 8.847], [6.683, 9.472, 12.036], [5.438, 9.182, 6.675], [8.047, 7.608, 6.396], [8.058, 1.578, 7.042], [4.748, 1.234, 13.071], [3.959, 8.113, 10.301], [2.16, 9.079, 7.808], [0.265, 2.458, 6.848], [9.608, 6.411, 8.63], [4.755, 3.789, 8.399], [7.007, 3.978, 9.978], [2.693, 2.279, 11.457], [0.707, 10.111, 11.333], [3.973, 8.956, 6.0], [7.313, 10.399, 13.249], [6.451, 1.424, 6.919], [7.392, 8.039, 12.08], [2.495, 1.817, 15.51], [10.213, 9.863, 7.478], [10.387, 5.172, 11.338], [0.533, 3.781, 10.788], [1.187, 9.284, 5.401], [5.587, 6.113, 9.43], [4.211, 1.72, 11.576], [9.506, 5.06, 7.732], [9.555, 5.975, 10.173], [1.817, 0.373, 15.159], [5.422, 9.258, 8.318], [1.712, 4.614, 7.458], [3.032, 2.526, 6.725], [6.487, 8.022, 6.269], [5.645, 2.652, 6.207], [4.072, 6.588, 9.727], [9.346, 2.083, 6.182], [3.34, 6.514, 8.298], [2.411, 8.58, 6.272], [6.914, 4.845, 7.466], [2.918, 5.146, 13.59], [8.411, 7.38, 8.005], [0.468, 9.34, 9.946], [5.004, 9.268, 12.422], [1.379, 2.412, 10.513], [0.404, 7.352, 8.401], [8.251, 6.157, 5.682], [1.647, 2.975, 7.48], [6.047, 0.08, 6.116], [2.658, 6.02, 12.258], [5.942, 1.275, 8.452], [6.486, 3.722, 11.53], [10.173, 9.781, 5.857], [5.589, 0.005, 9.408], [8.738, 3.546, 5.698], [4.384, 0.554, 10.392], [0.667, 8.96, 8.422], [5.071, 3.016, 11.229], [2.293, 9.772, 11.701], [0.419, 0.569, 14.406], [8.508, 0.768, 15.588], [1.992, 4.273, 22.197], [8.989, 4.267, 22.203], [0.24, 0.132, 21.905], [0.245, 6.857, 23.298], [7.232, 2.766, 19.526], [0.719, 6.422, 18.552], [7.243, 5.382, 21.918], [7.23, 8.038, 19.468], [7.243, 0.133, 21.912], [5.494, 5.713, 23.729], [0.224, 2.853, 21.714], [3.741, 1.604, 23.298], [9.034, 3.956, 20.087], [1.99, 0.464, 23.715], [8.858, 1.494, 19.47], [5.489, 2.901, 23.682], [1.831, 7.235, 15.453], [2.0, 8.157, 23.661], [3.759, 8.106, 21.71], [0.236, 1.605, 23.297], [5.228, 3.295, 15.423], [3.75, 6.859, 23.297], [7.291, 9.536, 18.024], [8.996, 8.154, 23.675], [3.891, 9.224, 18.122], [1.996, 5.717, 23.721], [1.984, 2.903, 23.664], [5.496, 9.518, 22.193], [10.457, 8.016, 19.625], [8.992, 0.459, 23.723], [3.745, 0.133, 21.903], [5.5, 8.155, 23.673], [5.538, 0.118, 18.3], [0.092, 7.743, 16.253], [5.495, 4.268, 22.206], [1.622, 9.903, 16.447], [2.061, 10.471, 18.323], [1.882, 9.011, 19.86], [3.771, 2.579, 19.641], [5.487, 0.458, 23.721], [0.274, 1.014, 18.044], [3.721, 1.194, 17.957], [7.239, 1.605, 23.305], [5.601, 6.831, 19.796], [8.991, 9.518, 22.196], [9.52, 6.164, 16.533], [8.998, 5.711, 23.727], [3.749, 2.854, 21.717], [9.467, 8.652, 14.914], [3.747, 5.381, 21.913], [9.188, 5.192, 18.234], [7.249, 6.362, 14.706], [5.532, 8.726, 15.095], [3.305, 6.254, 18.698], [8.983, 2.902, 23.681], [7.237, 2.852, 21.72], [1.994, 9.522, 22.19], [8.82, 6.724, 19.518], [0.242, 5.379, 21.912], [3.92, 7.926, 19.622], [2.082, 4.024, 19.975], [8.777, 0.415, 17.624], [8.924, 9.222, 20.136], [0.246, 3.867, 18.127], [3.87, 3.636, 17.899], [7.717, 6.257, 12.835], [5.457, 3.973, 20.054], [0.239, 8.104, 21.712], [7.248, 6.858, 23.304], [0.177, 2.466, 19.577], [7.249, 8.103, 21.715], [4.66, 6.17, 16.064], [4.028, 2.408, 16.318], [7.005, 1.554, 17.781], [10.072, 9.691, 12.399], [6.796, 7.044, 17.548], [2.021, 1.428, 19.839], [5.128, 0.753, 15.789], [1.099, 6.105, 11.859], [4.685, 10.171, 14.325], [5.502, 1.456, 19.804], [1.949, 5.02, 18.318], [2.949, 5.865, 15.298], [6.748, 1.955, 14.443], [6.164, 7.213, 15.835], [2.939, 9.999, 14.32], [3.143, 7.513, 12.702], [7.313, 2.883, 12.618], [5.568, 9.34, 20.021], [6.266, 5.218, 12.144], [5.405, 5.293, 18.206], [2.176, 4.781, 16.478], [10.12, 8.932, 17.843], [9.33, 10.193, 14.054]]}, "structure_after_r2SCAN": {"cell_angstrom": [10.5, 10.5, 29.0], "elements": "O O O O O O Si Si Si O O O Si O Si Si Si Si O O O O O Si O O O Si O O Si O O O Si O O O Si O O Si O O O O O Si Si O Si O O O O O Si O O Si O Si O Si Si Si O O Si O O O O Hf Hf O Hf Hf O O Hf O O O Hf O O O O O O O Hf O Hf O O O O O Hf Hf O O O Hf Hf Hf O Hf O Hf O O O Hf O Hf O O O O O Hf O O O O O Hf O O Hf O Hf O O O Hf O O Hf Hf O O Ti O O O O O O Ti O Ti Ti Y Ti O O O O O Y O O Ti", "tags": "11001100000011010001100001110101101101101100000100001011100001010101011112222112122221212122212121222122211211112112121221211112221211111111221211111111111111111111111", "positions_angstrom": [[9.322, 5.154, 12.541], [3.446, 5.58, 10.818], [2.245, 6.961, 6.058], [9.739, 0.756, 5.271], [0.425, 1.175, 10.998], [6.65, 10.1, 10.503], [4.377, 3.445, 6.839], [8.325, 4.834, 6.619], [2.793, 5.748, 6.986], [3.972, 4.904, 6.207], [1.731, 2.239, 8.909], [9.006, 8.667, 5.599], [3.466, 8.706, 11.696], [7.11, 4.191, 17.811], [6.05, 4.673, 8.847], [6.572, 9.456, 11.982], [5.438, 9.182, 6.675], [8.047, 7.608, 6.396], [8.058, 1.578, 7.042], [4.651, 1.226, 13.022], [3.92, 8.096, 10.272], [2.16, 9.079, 7.808], [0.265, 2.458, 6.848], [9.608, 6.411, 8.63], [4.755, 3.789, 8.399], [7.001, 3.935, 9.956], [2.641, 2.294, 11.443], [0.625, 10.102, 11.298], [3.973, 8.956, 6.0], [7.2, 10.388, 13.176], [6.451, 1.424, 6.919], [7.262, 8.022, 12.008], [2.284, 1.811, 15.229], [10.213, 9.863, 7.478], [10.349, 5.177, 11.304], [0.484, 3.779, 10.764], [1.187, 9.284, 5.401], [5.608, 6.122, 9.422], [4.15, 1.725, 11.519], [9.506, 5.06, 7.732], [9.474, 5.969, 10.167], [1.594, 0.365, 14.923], [5.422, 9.258, 8.318], [1.712, 4.614, 7.458], [3.032, 2.526, 6.725], [6.487, 8.022, 6.269], [5.645, 2.652, 6.207], [4.086, 6.577, 9.704], [9.346, 2.083, 6.182], [3.34, 6.514, 8.298], [2.411, 8.58, 6.272], [6.914, 4.845, 7.466], [2.768, 5.05, 13.44], [8.411, 7.38, 8.005], [0.407, 9.349, 9.915], [4.901, 9.274, 12.361], [1.329, 2.41, 10.498], [0.404, 7.352, 8.401], [8.251, 6.157, 5.682], [1.647, 2.975, 7.48], [6.047, 0.08, 6.116], [2.608, 5.986, 12.142], [5.942, 1.275, 8.452], [6.467, 3.677, 11.5], [10.173, 9.781, 5.857], [5.54, 0.017, 9.383], [8.738, 3.546, 5.698], [4.31, 0.561, 10.339], [0.667, 8.96, 8.422], [5.044, 2.998, 11.193], [2.202, 9.718, 11.655], [0.229, 0.593, 14.136], [8.371, 0.692, 15.452], [1.676, 4.217, 21.914], [8.674, 4.211, 21.92], [-0.075, 0.076, 21.623], [-0.07, 6.8, 23.016], [6.939, 2.712, 19.239], [0.422, 6.408, 18.249], [6.928, 5.326, 21.636], [6.912, 7.993, 19.204], [6.928, 0.077, 21.629], [5.179, 5.657, 23.447], [-0.091, 2.797, 21.432], [3.426, 1.548, 23.015], [8.732, 3.923, 19.806], [1.675, 0.408, 23.432], [8.573, 1.454, 19.25], [5.173, 2.845, 23.4], [1.581, 7.221, 15.194], [1.685, 8.1, 23.379], [3.444, 8.05, 21.427], [-0.079, 1.549, 23.014], [5.05, 3.268, 15.336], [3.435, 6.803, 23.015], [6.976, 9.471, 17.756], [8.68, 8.098, 23.392], [3.589, 9.193, 17.834], [1.681, 5.661, 23.438], [1.668, 2.847, 23.382], [5.18, 9.462, 21.911], [10.15, 7.96, 19.356], [8.676, 0.402, 23.44], [3.429, 0.077, 21.621], [5.185, 8.099, 23.39], [5.25, 0.09, 17.96], [-0.155, 7.662, 16.028], [5.179, 4.212, 21.923], [1.338, 9.916, 16.209], [1.766, 10.439, 18.091], [1.585, 8.958, 19.598], [3.468, 2.529, 19.383], [5.171, 0.402, 23.438], [-0.002, 0.992, 17.821], [3.389, 1.183, 17.711], [6.924, 1.549, 23.022], [5.279, 6.787, 19.512], [8.676, 9.462, 21.913], [9.26, 6.089, 16.246], [8.683, 5.655, 23.444], [3.434, 2.798, 21.434], [9.242, 8.568, 14.678], [3.432, 5.324, 21.63], [8.87, 5.162, 17.957], [7.053, 6.309, 14.566], [5.416, 8.77, 14.98], [2.986, 6.228, 18.427], [8.667, 2.846, 23.398], [6.922, 2.795, 21.437], [1.678, 9.466, 21.907], [8.525, 6.684, 19.261], [-0.074, 5.323, 21.63], [3.61, 7.9, 19.339], [1.757, 3.982, 19.709], [8.537, 0.315, 17.455], [8.622, 9.193, 19.84], [-0.056, 3.848, 17.852], [3.518, 3.632, 17.669], [7.684, 6.26, 12.748], [5.152, 3.924, 19.778], [-0.076, 8.048, 21.43], [6.932, 6.802, 23.022], [-0.112, 2.448, 19.312], [6.934, 8.047, 21.432], [4.414, 6.17, 15.854], [3.75, 2.418, 16.124], [6.775, 1.507, 17.503], [9.927, 9.623, 12.264], [6.577, 6.95, 17.327], [1.723, 1.381, 19.612], [4.893, 0.728, 15.726], [1.072, 6.155, 11.697], [4.504, 10.18, 14.224], [5.21, 1.418, 19.48], [1.652, 4.973, 18.04], [2.713, 5.857, 15.094], [6.64, 1.938, 14.44], [5.943, 7.183, 15.635], [2.765, 9.966, 14.173], [3.119, 7.45, 12.656], [7.257, 2.846, 12.623], [5.25, 9.296, 19.737], [6.261, 5.189, 12.074], [5.104, 5.25, 17.944], [1.896, 4.742, 16.206], [9.844, 8.896, 17.58], [9.138, 10.15, 13.874]]}, "run_times": ["melt and quench of 2 cells with the learned potential PET-MAD, 64 runs (167 atoms): 3,027 to 7,310 s each on 4 vCPUs (AMD EPYC, Intel Xeon).", "r²SCAN relaxation, 128 runs (167 atoms): 113 to 884 s each on 16 vCPUs (AMD EPYC, Intel Xeon).", "HSE06 single point, 4 runs (167 atoms): 478 to 940 s each on 16 vCPUs (AMD EPYC, Intel Xeon)."]}